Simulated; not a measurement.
{"formula": "TiMo3As4", "space_group": "Pm", "property": "electric field gradients and quadrupole couplings", "method": {"name": "r²SCAN", "program": "dft", "known_error": "In our tests on 74 crystals, 83 quadrupole couplings of various elements lay typically 10% from the measured ones, and within 25% four times in five, though small ones can be far off."}, "notes": ["The gradients are for atoms at rest. Vzz is the tensor's principal value of largest size. A coupling is the size of eQVzz/h, for the isotope's tabulated quadrupole moment Q (Stone, IAEA, INDC(NDS)-0833, 2021). A site's number counts its element's sites in the structure's order."], "caution": "Some of these results are doubtful; see the notes after them.", "structure": {"cell": {"a": 6.033, "b": 3.415, "c": 6.399, "beta": 90.41}, "sites": [["Ti", "1a", 0, 0, 0], ["Mo", "1a", 0.4919, 0, 0.1296], ["Mo", "1b", 0.4795, 0.5, 0.4985], ["Mo", "1b", 0.976, 0.5, 0.6321], ["As", "1a", 0.1842, 0, 0.3925], ["As", "1a", 0.6826, 0, 0.745], ["As", "1b", 0.3007, 0.5, 0.8798], ["As", "1b", 0.7909, 0.5, 0.2393]], "relaxed_in": "r²SCAN", "starting_structure": "a calculated one, made by putting other elements into a structure from the Materials Project or the Crystallography Open Database and relaxing it with the learned potential PET-OMat"}, "values": {"sites": {"Ti": {"Vzz_1e21_V_per_m2": -1.4, "asymmetry": 0.95, "isotope": "49Ti", "quadrupole_coupling_size_MHz": 8.36, "highest_NQR_line_MHz": 1.62}, "Mo1": {"Vzz_1e21_V_per_m2": 5.48, "asymmetry": 0.33, "isotope": "95Mo", "quadrupole_coupling_size_MHz": 2.91, "highest_NQR_line_MHz": 0.856}, "Mo2": {"Vzz_1e21_V_per_m2": 5.22, "asymmetry": 0.57, "isotope": "95Mo", "quadrupole_coupling_size_MHz": 2.78, "highest_NQR_line_MHz": 0.789}, "Mo3": {"Vzz_1e21_V_per_m2": 3.96, "asymmetry": 0.96, "isotope": "95Mo", "quadrupole_coupling_size_MHz": 2.11, "highest_NQR_line_MHz": 0.561}, "As1": {"Vzz_1e21_V_per_m2": -6.04, "asymmetry": 0.08, "Vzz_axis": "at 18° to its shortest bond (to Mo)", "isotope": "75As", "quadrupole_coupling_size_MHz": 45.4, "highest_NQR_line_MHz": 22.7}, "As2": {"Vzz_1e21_V_per_m2": -7.88, "asymmetry": 0.42, "Vzz_axis": "at 19° to its shortest bond (to Ti)", "isotope": "75As", "quadrupole_coupling_size_MHz": 59.3, "highest_NQR_line_MHz": 30.5}, "As3": {"Vzz_1e21_V_per_m2": -6.87, "asymmetry": 0.47, "Vzz_axis": "at 21° to its shortest bond (to Mo)", "isotope": "75As", "quadrupole_coupling_size_MHz": 51.7, "highest_NQR_line_MHz": 26.8}, "As4": {"Vzz_1e21_V_per_m2": -8.67, "asymmetry": 0.89, "Vzz_axis": "towards a neighbouring Mo", "isotope": "75As", "quadrupole_coupling_size_MHz": 65.2, "highest_NQR_line_MHz": 36.7}}}, "ground_state": {"method": "r²SCAN", "program": "dft", "energy_above_hull_meV_per_atom": 26, "magnetic_order": "none"}, "notes_on_the_results": {"notes": ["By Löwdin's projections, As2's p orbital along the axis of Vzz holds 1.28 electrons, and the two across it 1.15 each on average; As3's p orbital along the axis of Vzz holds 1.27 electrons, and the two across it 1.18 each on average; As4's p orbital along the axis of Vzz holds 1.29 electrons, and the two across it 1.18 each on average. These counts move charge from anions to cations, so they compare only between sites with like neighbours, and to about 0.03 electron. In our tests an imbalance of under 0.2 electron followed the gradient poorly.", "At Ti, Mo1, Mo2 and Mo3, a coarser mesh of k-points may change the gradient by up to a quarter, or by 0.04 × 10²¹ V/m² where it is small.", "Where the asymmetry is near 1, Vzz's sign and axis say little."]}, "run_times": {"this_property": ["r²SCAN single point with electric field gradients, 2 runs (8 atoms): 32 s (1,440 k-points) and 48 s (3,060 k-points) on 16 vCPUs (AMD EPYC).", "r²SCAN single point (8 atoms, 660 k-points): 23 s on 16 vCPUs (AMD EPYC).", "Together these used 27 vCPU-minutes."]}}